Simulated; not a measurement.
{"formula": "Ba20PtRu11O48", "space_group": "Pm", "property": "electric field gradients and quadrupole couplings", "method": {"name": "r²SCAN", "program": "dft", "known_error": "In our tests on 74 crystals, none a known magnet or with a U, 83 quadrupole couplings lay typically 10% from the measured ones, but small ones can be far off, and in four salts with nearly degenerate d orbitals Fe's Mössbauer splittings were mostly 1.6 to 3 times too large."}, "notes": ["The gradients are for atoms at rest. Vzz is the tensor's principal value of largest size. A coupling is the size of eQVzz/h, for the isotope's tabulated quadrupole moment Q (Stone, IAEA, INDC(NDS)-0833, 2021). A site's number counts its element's sites in the structure's order.", "Spin–orbit coupling is left out, which can move the gradients at and beside Pt. In our tests it moved some heavy elements' by next to nothing, and Bi's in Bi₂Se₃ by over half.", "The gradients are those of the magnetic state, whose order, uneven filling of the orbitals or slight distortion can give a site a gradient or an asymmetry that the structure's symmetry forbids. Where it makes a site's atoms differ, the largest is given. An NQR line leaves out the hyperfine field of that order, which would split it.", "The remaining notes are on the crystal's structure and ground state.", "The magnetic orders were compared without spin–orbit coupling, which is strong on Ru, and can change which is lowest.", "r²SCAN can choose the wrong magnetic order, or give one to a crystal that really has none."], "caution": "Some of these results are doubtful; see the notes after them.", "structure": {"cell": {"a": 10.907, "b": 5.917, "c": 19.783, "beta": 90.2}, "sites": [["Ba", "1a", 0, 0, 0], ["Ba", "1a", 0.016, 0, 0.3739], ["Ba", "1a", 0.153, 0, 0.5704], ["Ba", "1a", 0.1772, 0, 0.1674], ["Ba", "1a", 0.3127, 0, 0.7742], ["Ba", "1a", 0.5036, 0, 0.9857], ["Ba", "1a", 0.5175, 0, 0.6144], ["Ba", "1a", 0.6533, 0, 0.4185], ["Ba", "1a", 0.6741, 0, 0.8172], ["Ba", "1a", 0.8142, 0, 0.2115], ["Ba", "1b", 0.0876, 0.5, 0.7137], ["Ba", "1b", 0.2297, 0.5, 0.3167], ["Ba", "1b", 0.2448, 0.5, 0.9195], ["Ba", "1b", 0.3832, 0.5, 0.1109], ["Ba", "1b", 0.4006, 0.5, 0.4885], ["Ba", "1b", 0.5877, 0.5, 0.2708], ["Ba", "1b", 0.7275, 0.5, 0.6689], ["Ba", "1b", 0.7465, 0.5, 0.0656], ["Ba", "1b", 0.8832, 0.5, 0.8738], ["Ba", "1b", 0.8997, 0.5, 0.499], ["Pt", "1a", 0.4173, 0, 0.2979], ["Ru", "1a", 0.0058, 0, 0.8125], ["Ru", "1a", 0.3171, 0, 0.423], ["Ru", "1a", 0.5083, 0, 0.1694], ["Ru", "1a", 0.8208, 0, 0.5688], ["Ru", "1a", 0.915, 0, 0.6872], ["Ru", "1b", 0.0782, 0.5, 0.0693], ["Ru", "1b", 0.3947, 0.5, 0.6747], ["Ru", "1b", 0.4847, 0.5, 0.7993], ["Ru", "1b", 0.5794, 0.5, 0.9167], ["Ru", "1b", 0.8956, 0.5, 0.3128], ["Ru", "1b", 0.9851, 0.5, 0.1874], ["O", "1a", 0.089, 0, 0.7173], ["O", "1a", 0.2411, 0, 0.3271], ["O", "1a", 0.3933, 0, 0.0995], ["O", "1a", 0.42, 0, 0.4992], ["O", "1a", 0.5921, 0, 0.2645], ["O", "1a", 0.7387, 0, 0.6647], ["O", "1a", 0.894, 0, 0.8833], ["O", "1a", 0.9199, 0, 0.4906], ["O", "1b", 0.0098, 0.5, 0.3832], ["O", "1b", 0.1615, 0.5, 0.165], ["O", "1b", 0.3109, 0.5, 0.7695], ["O", "1b", 0.4807, 0.5, 0.9949], ["O", "1b", 0.5073, 0.5, 0.604], ["O", "1b", 0.6615, 0.5, 0.8212], ["O", "1b", 0.8114, 0.5, 0.2178], ["O", "1b", 0.9796, 0.5, 0.9905], ["O", "2c", 0.0085, 0.2721, 0.2594], ["O", "2c", 0.1053, 0.2327, 0.8451], ["O", "2c", 0.1829, 0.2686, 0.0388], ["O", "2c", 0.2142, 0.2311, 0.4531], ["O", "2c", 0.2954, 0.2676, 0.642], ["O", "2c", 0.395, 0.227, 0.2231], ["O", "2c", 0.4363, 0.2309, 0.3739], ["O", "2c", 0.4579, 0.2632, 0.8704], ["O", "2c", 0.5081, 0.2713, 0.7276], ["O", "2c", 0.6066, 0.2333, 0.137], ["O", "2c", 0.6852, 0.2688, 0.9467], ["O", "2c", 0.7162, 0.2315, 0.538], ["O", "2c", 0.7968, 0.2677, 0.3461], ["O", "2c", 0.8922, 0.2279, 0.7594], ["O", "2c", 0.9414, 0.237, 0.616], ["O", "2c", 0.9578, 0.2634, 0.1158]], "relaxed_in": "r²SCAN", "starting_structure": "a calculated one from the Materials Project"}, "values": {"sites": {"Ba1": {"Vzz_1e21_V_per_m2": 17.1, "asymmetry": 0.63, "isotope": "137Ba", "quadrupole_coupling_size_MHz": 97.5, "highest_NQR_line_MHz": 51.9}, "Ba2": {"Vzz_1e21_V_per_m2": -8.77, "asymmetry": 0.17, "isotope": "137Ba", "quadrupole_coupling_size_MHz": 50.0, "highest_NQR_line_MHz": 25.1}, "Ba3": {"Vzz_1e21_V_per_m2": 9.28, "asymmetry": 0.51, "isotope": "137Ba", "quadrupole_coupling_size_MHz": 52.9, "highest_NQR_line_MHz": 27.6}, "Ba4": {"Vzz_1e21_V_per_m2": -4.78, "asymmetry": 0.82, "isotope": "137Ba", "quadrupole_coupling_size_MHz": 27.3, "highest_NQR_line_MHz": 15.1}, "Ba5": {"Vzz_1e21_V_per_m2": 7.94, "asymmetry": 0.73, "isotope": "137Ba", "quadrupole_coupling_size_MHz": 45.3, "highest_NQR_line_MHz": 24.6}, "Ba6": {"Vzz_1e21_V_per_m2": 17.1, "asymmetry": 0.68, "isotope": "137Ba", "quadrupole_coupling_size_MHz": 97.8, "highest_NQR_line_MHz": 52.6}, "Ba7": {"Vzz_1e21_V_per_m2": -10.7, "asymmetry": 0.22, "isotope": "137Ba", "quadrupole_coupling_size_MHz": 61.2, "highest_NQR_line_MHz": 30.8}, "Ba8": {"Vzz_1e21_V_per_m2": 9.67, "asymmetry": 0.31, "isotope": "137Ba", "quadrupole_coupling_size_MHz": 55.2, "highest_NQR_line_MHz": 28.0}, "Ba9": {"Vzz_1e21_V_per_m2": -4.5, "asymmetry": 0.59, "isotope": "137Ba", "quadrupole_coupling_size_MHz": 25.7, "highest_NQR_line_MHz": 13.6}, "Ba10": {"Vzz_1e21_V_per_m2": 8.39, "asymmetry": 0.72, "isotope": "137Ba", "quadrupole_coupling_size_MHz": 47.9, "highest_NQR_line_MHz": 25.9}, "Ba11": {"Vzz_1e21_V_per_m2": 7.95, "asymmetry": 0.76, "isotope": "137Ba", "quadrupole_coupling_size_MHz": 45.4, "highest_NQR_line_MHz": 24.8}, "Ba12": {"Vzz_1e21_V_per_m2": -4.28, "asymmetry": 0.92, "isotope": "137Ba", "quadrupole_coupling_size_MHz": 24.4, "highest_NQR_line_MHz": 13.8}, "Ba13": {"Vzz_1e21_V_per_m2": 9.95, "asymmetry": 0.53, "isotope": "137Ba", "quadrupole_coupling_size_MHz": 56.8, "highest_NQR_line_MHz": 29.7}, "Ba14": {"Vzz_1e21_V_per_m2": -9.18, "asymmetry": 0.18, "isotope": "137Ba", "quadrupole_coupling_size_MHz": 52.4, "highest_NQR_line_MHz": 26.3}, "Ba15": {"Vzz_1e21_V_per_m2": 16.8, "asymmetry": 0.68, "isotope": "137Ba", "quadrupole_coupling_size_MHz": 95.8, "highest_NQR_line_MHz": 51.4}, "Ba16": {"Vzz_1e21_V_per_m2": 9.4, "asymmetry": 0.52, "isotope": "137Ba", "quadrupole_coupling_size_MHz": 53.7, "highest_NQR_line_MHz": 28.0}, "Ba17": {"Vzz_1e21_V_per_m2": -4.67, "asymmetry": 0.5, "isotope": "137Ba", "quadrupole_coupling_size_MHz": 26.6, "highest_NQR_line_MHz": 13.9}, "Ba18": {"Vzz_1e21_V_per_m2": 9.84, "asymmetry": 0.54, "isotope": "137Ba", "quadrupole_coupling_size_MHz": 56.1, "highest_NQR_line_MHz": 29.4}, "Ba19": {"Vzz_1e21_V_per_m2": -9.33, "asymmetry": 0.28, "isotope": "137Ba", "quadrupole_coupling_size_MHz": 53.3, "highest_NQR_line_MHz": 27.0}, "Ba20": {"Vzz_1e21_V_per_m2": 16.8, "asymmetry": 0.65, "isotope": "137Ba", "quadrupole_coupling_size_MHz": 95.9, "highest_NQR_line_MHz": 51.2}, "Pt": {"Vzz_1e21_V_per_m2": null}, "Ru1": {"Vzz_1e21_V_per_m2": -3.3, "asymmetry": 0.41, "isotope": "101Ru", "quadrupole_coupling_size_MHz": 36.7, "highest_NQR_line_MHz": 10.7}, "Ru2": {"Vzz_1e21_V_per_m2": 1.8, "asymmetry": 0.91, "isotope": "101Ru", "quadrupole_coupling_size_MHz": 20.0, "highest_NQR_line_MHz": 5.36}, "Ru3": {"Vzz_1e21_V_per_m2": -1.78, "asymmetry": 0.8, "isotope": "101Ru", "quadrupole_coupling_size_MHz": 19.8, "highest_NQR_line_MHz": 5.42}, "Ru4": {"Vzz_1e21_V_per_m2": -7.09, "asymmetry": 0.17, "isotope": "101Ru", "quadrupole_coupling_size_MHz": 78.9, "highest_NQR_line_MHz": 23.5}, "Ru5": {"Vzz_1e21_V_per_m2": -13.2, "asymmetry": 0.2, "isotope": "101Ru", "quadrupole_coupling_size_MHz": 147, "highest_NQR_line_MHz": 43.9}, "Ru6": {"Vzz_1e21_V_per_m2": -7.33, "asymmetry": 0.18, "isotope": "101Ru", "quadrupole_coupling_size_MHz": 81.6, "highest_NQR_line_MHz": 24.3}, "Ru7": {"Vzz_1e21_V_per_m2": -3.25, "asymmetry": 0.39, "isotope": "101Ru", "quadrupole_coupling_size_MHz": 36.1, "highest_NQR_line_MHz": 10.5}, "Ru8": {"Vzz_1e21_V_per_m2": -12.5, "asymmetry": 0.22, "isotope": "101Ru", "quadrupole_coupling_size_MHz": 140, "highest_NQR_line_MHz": 41.5}, "Ru9": {"Vzz_1e21_V_per_m2": -7.02, "asymmetry": 0.26, "isotope": "101Ru", "quadrupole_coupling_size_MHz": 78.1, "highest_NQR_line_MHz": 23.1}, "Ru10": {"Vzz_1e21_V_per_m2": -3.33, "asymmetry": 0.47, "isotope": "101Ru", "quadrupole_coupling_size_MHz": 37.0, "highest_NQR_line_MHz": 10.7}, "Ru11": {"Vzz_1e21_V_per_m2": -13.3, "asymmetry": 0.19, "isotope": "101Ru", "quadrupole_coupling_size_MHz": 148, "highest_NQR_line_MHz": 44.0}, "O1": {"Vzz_1e21_V_per_m2": -4.11, "asymmetry": 0.67, "Vzz_axis": "along b", "isotope": "17O", "quadrupole_coupling_size_MHz": 2.55, "highest_NQR_line_MHz": 0.711}, "O2": {"Vzz_1e21_V_per_m2": -8.74, "asymmetry": 0.96, "Vzz_axis": "along b", "isotope": "17O", "quadrupole_coupling_size_MHz": 5.41, "highest_NQR_line_MHz": 1.44}, "O3": {"Vzz_1e21_V_per_m2": 6.73, "asymmetry": 0.3, "Vzz_axis": "towards a neighbouring Ru", "isotope": "17O", "quadrupole_coupling_size_MHz": 4.17, "highest_NQR_line_MHz": 1.23}, "O4": {"Vzz_1e21_V_per_m2": 5.83, "asymmetry": 0.25, "Vzz_axis": "towards a neighbouring Ru", "isotope": "17O", "quadrupole_coupling_size_MHz": 3.61, "highest_NQR_line_MHz": 1.07}, "O5": {"Vzz_1e21_V_per_m2": 8.95, "asymmetry": 0.97, "isotope": "17O", "quadrupole_coupling_size_MHz": 5.54, "highest_NQR_line_MHz": 1.47}, "O6": {"Vzz_1e21_V_per_m2": -4.05, "asymmetry": 0.74, "Vzz_axis": "along b", "isotope": "17O", "quadrupole_coupling_size_MHz": 2.5, "highest_NQR_line_MHz": 0.692}, "O7": {"Vzz_1e21_V_per_m2": 6.8, "asymmetry": 0.33, "Vzz_axis": "towards a neighbouring Ru", "isotope": "17O", "quadrupole_coupling_size_MHz": 4.21, "highest_NQR_line_MHz": 1.24}, "O8": {"Vzz_1e21_V_per_m2": 6.31, "asymmetry": 0.31, "Vzz_axis": "towards a neighbouring Ru", "isotope": "17O", "quadrupole_coupling_size_MHz": 3.9, "highest_NQR_line_MHz": 1.15}, "O9": {"Vzz_1e21_V_per_m2": 6.81, "asymmetry": 0.34, "Vzz_axis": "towards a neighbouring Ru", "isotope": "17O", "quadrupole_coupling_size_MHz": 4.21, "highest_NQR_line_MHz": 1.24}, "O10": {"Vzz_1e21_V_per_m2": -4.14, "asymmetry": 0.74, "Vzz_axis": "along b", "isotope": "17O", "quadrupole_coupling_size_MHz": 2.56, "highest_NQR_line_MHz": 0.707}, "O11": {"Vzz_1e21_V_per_m2": -4.16, "asymmetry": 0.65, "Vzz_axis": "along b", "isotope": "17O", "quadrupole_coupling_size_MHz": 2.57, "highest_NQR_line_MHz": 0.722}, "O12": {"Vzz_1e21_V_per_m2": 6.19, "asymmetry": 0.34, "Vzz_axis": "towards a neighbouring Ru", "isotope": "17O", "quadrupole_coupling_size_MHz": 3.83, "highest_NQR_line_MHz": 1.12}, "O13": {"Vzz_1e21_V_per_m2": 6.81, "asymmetry": 0.34, "Vzz_axis": "towards a neighbouring Ru", "isotope": "17O", "quadrupole_coupling_size_MHz": 4.22, "highest_NQR_line_MHz": 1.24}, "O14": {"Vzz_1e21_V_per_m2": -4.08, "asymmetry": 0.77, "Vzz_axis": "along b", "isotope": "17O", "quadrupole_coupling_size_MHz": 2.52, "highest_NQR_line_MHz": 0.694}, "O15": {"Vzz_1e21_V_per_m2": -4.2, "asymmetry": 0.66, "Vzz_axis": "along b", "isotope": "17O", "quadrupole_coupling_size_MHz": 2.6, "highest_NQR_line_MHz": 0.728}, "O16": {"Vzz_1e21_V_per_m2": 6.21, "asymmetry": 0.34, "Vzz_axis": "towards a neighbouring Ru", "isotope": "17O", "quadrupole_coupling_size_MHz": 3.85, "highest_NQR_line_MHz": 1.13}, "O17": {"Vzz_1e21_V_per_m2": -4.74, "asymmetry": 0.7, "Vzz_axis": "at 90° to its shortest bond (to Ru)", "isotope": "17O", "quadrupole_coupling_size_MHz": 2.94, "highest_NQR_line_MHz": 0.817}, "O18": {"Vzz_1e21_V_per_m2": 6.16, "asymmetry": 0.18, "Vzz_axis": "towards a neighbouring Ru", "isotope": "17O", "quadrupole_coupling_size_MHz": 3.81, "highest_NQR_line_MHz": 1.14}, "O19": {"Vzz_1e21_V_per_m2": 7.3, "asymmetry": 0.22, "Vzz_axis": "towards a neighbouring Ru", "isotope": "17O", "quadrupole_coupling_size_MHz": 4.52, "highest_NQR_line_MHz": 1.34}, "O20": {"Vzz_1e21_V_per_m2": 6.79, "asymmetry": 0.12, "Vzz_axis": "towards a neighbouring Ru", "isotope": "17O", "quadrupole_coupling_size_MHz": 4.2, "highest_NQR_line_MHz": 1.26}, "O21": {"Vzz_1e21_V_per_m2": 6.11, "asymmetry": 0.21, "Vzz_axis": "towards a neighbouring Ru", "isotope": "17O", "quadrupole_coupling_size_MHz": 3.78, "highest_NQR_line_MHz": 1.12}, "O22": {"Vzz_1e21_V_per_m2": 9.61, "asymmetry": 0.94, "Vzz_axis": "towards a neighbouring Pt", "isotope": "17O", "quadrupole_coupling_size_MHz": 5.95, "highest_NQR_line_MHz": 1.59}, "O23": {"Vzz_1e21_V_per_m2": 9.15, "asymmetry": 0.97, "isotope": "17O", "quadrupole_coupling_size_MHz": 5.67, "highest_NQR_line_MHz": 1.51}, "O24": {"Vzz_1e21_V_per_m2": -4.49, "asymmetry": 0.82, "Vzz_axis": "at 89° to its shortest bond (to Ru)", "isotope": "17O", "quadrupole_coupling_size_MHz": 2.78, "highest_NQR_line_MHz": 0.758}, "O25": {"Vzz_1e21_V_per_m2": -4.7, "asymmetry": 0.69, "Vzz_axis": "at 90° to its shortest bond (to Ru)", "isotope": "17O", "quadrupole_coupling_size_MHz": 2.91, "highest_NQR_line_MHz": 0.81}, "O26": {"Vzz_1e21_V_per_m2": 5.98, "asymmetry": 0.12, "Vzz_axis": "towards a neighbouring Ru", "isotope": "17O", "quadrupole_coupling_size_MHz": 3.7, "highest_NQR_line_MHz": 1.11}, "O27": {"Vzz_1e21_V_per_m2": 7.43, "asymmetry": 0.22, "Vzz_axis": "towards a neighbouring Ru", "isotope": "17O", "quadrupole_coupling_size_MHz": 4.6, "highest_NQR_line_MHz": 1.37}, "O28": {"Vzz_1e21_V_per_m2": 7.36, "asymmetry": 0.22, "Vzz_axis": "towards a neighbouring Ru", "isotope": "17O", "quadrupole_coupling_size_MHz": 4.56, "highest_NQR_line_MHz": 1.35}, "O29": {"Vzz_1e21_V_per_m2": 6.14, "asymmetry": 0.2, "Vzz_axis": "towards a neighbouring Ru", "isotope": "17O", "quadrupole_coupling_size_MHz": 3.8, "highest_NQR_line_MHz": 1.13}, "O30": {"Vzz_1e21_V_per_m2": -4.71, "asymmetry": 0.69, "Vzz_axis": "at 90° to its shortest bond (to Ru)", "isotope": "17O", "quadrupole_coupling_size_MHz": 2.92, "highest_NQR_line_MHz": 0.813}, "O31": {"Vzz_1e21_V_per_m2": -4.52, "asymmetry": 0.83, "Vzz_axis": "at 89° to its shortest bond (to Ru)", "isotope": "17O", "quadrupole_coupling_size_MHz": 2.8, "highest_NQR_line_MHz": 0.762}, "O32": {"Vzz_1e21_V_per_m2": -4.54, "asymmetry": 0.8, "Vzz_axis": "at 89° to its shortest bond (to Ru)", "isotope": "17O", "quadrupole_coupling_size_MHz": 2.81, "highest_NQR_line_MHz": 0.768}}}, "ground_state": {"method": "r²SCAN", "program": "dft", "energy_above_hull_meV_per_atom": 0, "magnetic_order": "antiferromagnetic", "kind_of_order_is_decided_in_this_method": false}, "notes_on_the_results": {"notes": ["In 10²¹ V/m², Vzz comes out as +1.63 (asymmetry 0.78) at Pt. That isn't given as a value, since it's what is left of large parts that cancel, on which our codes have disagreed.", "By Löwdin's projections, O22's p orbital along the axis of Vzz holds 1.49 electrons, and the two across it 1.72 each on average; O23's p orbital along the axis of Vzz holds 1.51 electrons, and the two across it 1.72 each on average; O5's p orbital along the axis of Vzz holds 1.50 electrons, and the two across it 1.72 each on average. These counts move charge from anions to cations, so they compare only between sites with like neighbours, and to about 0.03 electron. In our tests such counts followed large changes of a gradient, but not always those of about 10%.", "Where the asymmetry is near 1, Vzz's sign and axis say little.", "The remaining notes are on the crystal's structure and ground state.", "The magnetic order is undecided, since the lowest states are too close to rank with confidence.", "Without a U, the gap in r²SCAN of a compound with moments on an open d shell can be several times too narrow."]}, "run_times": {"this_property": ["r²SCAN single point with electric field gradients (160 atoms, 20 k-points, spin-polarised): 30 min on 32 vCPUs (Intel Xeon).", "r²SCAN single point (160 atoms, 20 k-points, spin-polarised): 21 min on 32 vCPUs (AMD EPYC).", "Together these used 27 vCPU-hours."]}}